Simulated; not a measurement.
{"formula": "CaPtPb", "space_group": "Pnma", "property": "orbital make-up of the electronic states", "method": {"name": "r²SCAN, with Löwdin's projections of the states", "program": "our DFT code", "known_error": "In our tests on 61 crystals, our DFT code and VASP agreed within 0.05 eV on a centre and 1 point on a share nine times in ten, but another choice of orbitals often changes a share by 10 to 60% of itself, and typically moves a centre by 0.1 eV, or by 0.3 for an early metal's d and 0.7 for a metal's p."}, "notes": ["Our DFT code projects the states on free atoms' orbitals, made orthogonal by Löwdin's method, and our own script averages over energy, so counts and shares are approximate.", "A shell's centre is the mean energy of the middle 80% of its filled states, over all its element's atoms, and its marks are the means around their 10% and 90% points. Its count includes its share of the bonds, so a formally empty shell has one too.", "Energies are from the Fermi level, and states are counted down to −12 eV, or −17 for Pb 6s and Pb 6p. A shell may have gaps between its marks, so its centre is a mean and needn't be a level. Weight in a distant band can pull a mark far out, and the centre too.", "Densities of states are of both spins, and are converged to about 5%, except beside narrow peaks and in dips. Those at the Fermi level are averaged over about 0.1 eV, so beside a steep edge they take in its tail.", "The rest of the states lies in shells that aren't named, such as most elements' outer s, or in no orbital, as between the atoms. Most metals' empty p shells aren't projected on, so their neighbours' counts and shares take in part of that weight.", "The empty d shell of Ca is projected on for the shares, and not for the counts.", "The d shell of Ca is wide enough to take in part of the neighbours' states, so its weight at the Fermi level can be too high.", "These states are calculated without spin–orbit coupling, which would split Pb 6p and Pt 5d."], "values": {"filled_shells": {"Pt 5d": {"electrons_per_atom": 9.2, "centre_eV": -3.01, "lower_mark_eV": -4.0, "upper_mark_eV": -1.9}, "Pb 6s": {"electrons_per_atom": 1.7, "centre_eV": -8.93, "lower_mark_eV": -10.2, "upper_mark_eV": -3.4}, "Pb 6p": {"electrons_per_atom": 3.1, "centre_eV": -2.81, "lower_mark_eV": -5.0, "upper_mark_eV": -0.4}}, "states_at_the_fermi_level_per_eV_per_atom": 0.48, "mean_states_per_eV_per_atom_in_ranges_from_the_fermi_level": {"−1.5 to 0 eV": 0.49, "−0.3 to 0 eV": 0.47, "0 to 0.3 eV": 0.41, "0 to 1.5 eV": 0.36}, "shares_at_the_fermi_level_percent": {"Pb 6p": 45, "Ca 3d": 21, "Pt 5d": 18, "Pb 6s": 3, "the rest": 12}, "states_at_the_fermi_level_per_eV_per_atom_of_its_element": {"Ca 3d": 0.31, "Pt 5d": 0.26, "Pb 6s": 0.048, "Pb 6p": 0.66}}, "structure": {"cell": {"a": 7.313, "b": 4.697, "c": 8.241}, "sites": [["Ca", "4c", 0.0186, 0.25, 0.1909], ["Pt", "4c", 0.2772, 0.25, 0.8986], ["Pb", "4c", 0.1718, 0.25, 0.5761]], "relaxed_in": "r²SCAN", "starting_structure": "a calculated one from the Materials Project"}, "ground_state": {"method": "r²SCAN", "program": "our DFT code", "energy_above_hull_meV_per_atom": 0, "magnetic_order": "none"}, "notes_on_the_results": {"notes": ["Within 1.5 eV of the Fermi level the density of states, per eV and atom and averaged over about 0.1 eV, is highest (0.59) at −0.80 eV. Within 1.5 eV of the Fermi level it is lowest (0.24) at +1.40 eV."]}, "run_times": {"this_property": ["Our DFT code, r²SCAN single point with density of states, 2 runs (12 atoms, 200 k-points, 1,008-point k-mesh for the density of states): 33 to 40 s each on 16 vCPUs (AMD EPYC).", "Of these, the runs added for the analysis of the shells (methods run: r²SCAN) used 11 vCPU-minutes.", "Of these, the runs added for the analysis of the Fermi level (methods run: r²SCAN) used 8.8 vCPU-minutes.", "A calculation may also rest on runs that weren't added for it."]}}